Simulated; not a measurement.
{"formula": "Lu6Zn23", "space_group": "Fm-3m", "property": "Bader charges", "method": {"name": "r²SCAN, with Bader's analysis of the density", "program": "our DFT code", "known_error": "In our tests on over 100 crystals, our DFT code's and VASP's mean charges of an element differed by 0.01 e in the median, and by about 0.3 e at most, in perchlorates, where our DFT code's match a calculation with all the electrons."}, "notes": ["Sites are numbered by element in the order of the structure's list, and are given only where an element's atoms differ by 0.05 e or more.", "A Bader charge is not an oxidation state: in a salt it's usually smaller, and in an alloy it also counts how the atoms share the space.", "Our own script averages the atoms' charges, and gives any maximum of the density on a bond between two like atoms of a non-metal or metalloid to those atoms.", "Electrons between the atoms, as in an electride, count as an atom's unless the density has a maximum there."], "values": {"mean_charges_e": {"Lu": 1.38, "Zn": -0.36}, "charges_of_unlike_sites_e": {"Zn1": -0.07, "Zn2": -0.38, "Zn3": -0.23, "Zn4": -0.51}, "mean_basin_volumes_Å3": {"Lu": 17.3, "Zn": 16.1}, "electrons_outside_the_atoms_per_formula_unit": 0.02}, "structure": {"cell": {"a": 12.386}, "sites": [["Lu", "24e", 0.2967, 0, 0], ["Zn", "4a", 0, 0, 0], ["Zn", "24d", 0, 0.25, 0.25], ["Zn", "32f", 0.1224, 0.1224, 0.1224], ["Zn", "32f", 0.3292, 0.3292, 0.3292]], "relaxed_in": "r²SCAN", "starting_structure": "a calculated one from the Materials Project"}, "ground_state": {"method": "r²SCAN", "program": "our DFT code", "energy_above_hull_meV_per_atom": 9, "magnetic_order": "none"}, "notes_on_the_results": {"notes": ["The density has maxima away from the nuclei, whose 0.02 electrons per formula unit belong to no atom."]}, "run_times": {"this_property": ["Our DFT code, r²SCAN single point with Bader charges (29 atoms, 6×6×6 k-mesh): 26 s on 16 vCPUs (Intel Xeon)."]}}